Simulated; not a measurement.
{"formula": "Ba2TiGe2O8", "space_group": "P4bm", "property": "Raman spectrum", "method": {"name": "harmonic modes at Γ, from force constants, Born charges and Raman tensors by perturbation theory in r²SCAN, with Placzek's formula for a powder's areas at 532 nm and 300 K, off resonance", "program": "The DFT code, with our own scripts for the modes, their symmetries and their areas", "known_error": "In our tests on 40 insulators, half of 110 measured Raman lines were met within 1.4%, and nine in ten within 7%; the line of largest area was the one that is measured strongest in 8 of 10 crystals (whose spectra we took from memory), and no efficiency was set against a measured one."}, "notes": ["Strongest means of largest area. Widths aren't calculated, and a narrow line may stand taller.", "Only a few kinds of bond are examined in naming a mode's motion, so it may also stretch others.", "Stability away from Γ wasn't calculated.", "The remaining notes are on the crystal's structure and ground state.", "A measured crystal that otherwise matches it is reported with a distortion to a lower symmetry, which the calculated one lacks.", "In a wide-gap oxide of Ti, V, Nb, Ta, Mo or W, the gap in r²SCAN is typically 0 to 15% below the measured edge of absorption, by our tests."], "caution": "Some of these results are doubtful; see the notes after them.", "structure": {"cell": {"a": 8.762, "c": 5.366}, "sites": [["Ba", "4c", 0.172, 0.672, 0], ["Ti", "2a", 0, 0, 0.4425], ["Ge", "4c", 0.3681, 0.8681, 0.4784], ["O", "2a", 0, 0, 0.7568], ["O", "2b", 0.5, 0, 0.3416], ["O", "4c", 0.3729, 0.8729, 0.7971], ["O", "8d", 0.0807, 0.1985, 0.3297]], "relaxed_in": "r²SCAN", "starting_structure": "a calculated one from the Materials Project"}, "values": {"lines_allowed_by_symmetry": 47, "strongest_line_cm-1": 225, "strongest_line_percent_of_area": 20, "strongest_line_efficiency_1e-9_per_cm_per_sr": 83, "total_efficiency_1e-9_per_cm_per_sr": 420, "lines": [{"frequency_cm-1": 34, "symmetry": "B1", "area_percent_of_strongest": null, "kinetic_energy_and_motion": "Ba 100%"}, {"frequency_cm-1": 35, "symmetry": "E", "area_percent_of_strongest": null, "kinetic_energy_and_motion": "Ba 59%, O 27%"}, {"frequency_cm-1": 71, "symmetry": "E", "area_percent_of_strongest": 1, "kinetic_energy_and_motion": "Ba 78%"}, {"frequency_cm-1": 89, "symmetry": "B2", "area_percent_of_strongest": "<1", "kinetic_energy_and_motion": "Ba 98%"}, {"frequency_cm-1": 91, "symmetry": "A1", "area_percent_of_strongest": 3, "kinetic_energy_and_motion": "Ba 86%"}, {"frequency_cm-1": 96, "symmetry": "E", "area_percent_of_strongest": 5, "kinetic_energy_and_motion": "O 58%, Ge 18%, Ti 16%"}, {"frequency_cm-1": 108, "symmetry": "E", "area_percent_of_strongest": 3, "kinetic_energy_and_motion": "Ba 77%"}, {"frequency_cm-1": 112, "symmetry": "B2", "area_percent_of_strongest": 6, "kinetic_energy_and_motion": "Ge 56%, O 40%"}, {"frequency_cm-1": 118, "symmetry": "A1", "area_percent_of_strongest": 8, "kinetic_energy_and_motion": "Ba 48%, O 30%"}, {"frequency_cm-1": 132, "symmetry": "E", "area_percent_of_strongest": 6, "kinetic_energy_and_motion": "O 44%, Ge 37%, Ba 17%"}, {"frequency_cm-1": 133, "symmetry": "B1", "area_percent_of_strongest": 10, "kinetic_energy_and_motion": "O 56%, Ge 44%"}, {"frequency_cm-1": 137, "symmetry": "B2", "area_percent_of_strongest": 5, "kinetic_energy_and_motion": "Ba 95%"}, {"frequency_cm-1": 152, "symmetry": "E", "area_percent_of_strongest": 22, "kinetic_energy_and_motion": "O 58%, Ge 37%"}, {"frequency_cm-1": 170, "symmetry": "E", "area_percent_of_strongest": "<1", "kinetic_energy_and_motion": "O 86%"}, {"frequency_cm-1": 171, "symmetry": "E", "area_percent_of_strongest": 7, "kinetic_energy_and_motion": "O 50%, Ge 44%"}, {"frequency_cm-1": 182, "symmetry": "A1", "area_percent_of_strongest": "<1", "kinetic_energy_and_motion": "O 50%, Ge 31%"}, {"frequency_cm-1": 197, "symmetry": "A1", "area_percent_of_strongest": 1, "kinetic_energy_and_motion": "O 65%, Ge 21%"}, {"frequency_cm-1": 216, "symmetry": "B2", "area_percent_of_strongest": 3, "kinetic_energy_and_motion": "O 52%, Ge 47%"}, {"frequency_cm-1": 225, "symmetry": "E", "area_percent_of_strongest": 100, "kinetic_energy_and_motion": "O 88%"}, {"frequency_cm-1": 238, "symmetry": "A1", "area_percent_of_strongest": "<1", "kinetic_energy_and_motion": "O 56%, Ti 25%, Ge 18%"}, {"frequency_cm-1": 253, "symmetry": "E", "area_percent_of_strongest": 7, "kinetic_energy_and_motion": "O 90%"}, {"frequency_cm-1": 277, "symmetry": "B1", "area_percent_of_strongest": 7, "kinetic_energy_and_motion": "O 79%, Ge 21%"}, {"frequency_cm-1": 292, "symmetry": "E", "area_percent_of_strongest": 8, "kinetic_energy_and_motion": "O 77%, Ge 16%"}, {"frequency_cm-1": 307, "symmetry": "E", "area_percent_of_strongest": 8, "kinetic_energy_and_motion": "O 71%, Ti 25%"}, {"frequency_cm-1": 340, "symmetry": "B2", "area_percent_of_strongest": 2, "kinetic_energy_and_motion": "O 78%, Ge 22%"}, {"frequency_cm-1": 342, "symmetry": "B1", "area_percent_of_strongest": 25, "kinetic_energy_and_motion": "O 93%"}, {"frequency_cm-1": 350, "symmetry": "E", "area_percent_of_strongest": 2, "kinetic_energy_and_motion": "O 85%"}, {"frequency_cm-1": 358, "symmetry": "B1", "area_percent_of_strongest": "<1", "kinetic_energy_and_motion": "O 87%"}, {"frequency_cm-1": 363, "symmetry": "A1", "area_percent_of_strongest": 3, "kinetic_energy_and_motion": "O 68%, Ge 32%"}, {"frequency_cm-1": 376, "symmetry": "E", "area_percent_of_strongest": 2, "kinetic_energy_and_motion": "O 72%, Ti 21%"}, {"frequency_cm-1": 381, "symmetry": "B2", "area_percent_of_strongest": "<1", "kinetic_energy_and_motion": "O 93%"}, {"frequency_cm-1": 441, "symmetry": "E", "area_percent_of_strongest": 15, "kinetic_energy_and_motion": "Ti 40%, O 40%, Ge 20%; stretches Ti–O"}, {"frequency_cm-1": 458, "symmetry": "B2", "area_percent_of_strongest": 9, "kinetic_energy_and_motion": "O 85%, Ge 15%"}, {"frequency_cm-1": 468, "symmetry": "A1", "area_percent_of_strongest": 8, "kinetic_energy_and_motion": "O 74%, Ge 18%"}, {"frequency_cm-1": 480, "symmetry": "E", "area_percent_of_strongest": "<1", "kinetic_energy_and_motion": "O 52%, Ti 34%"}, {"frequency_cm-1": 506, "symmetry": "B2", "area_percent_of_strongest": "<1", "kinetic_energy_and_motion": "O 74%, Ge 26%"}, {"frequency_cm-1": 508, "symmetry": "A1", "area_percent_of_strongest": 39, "kinetic_energy_and_motion": "O 77%, Ge 22%"}, {"frequency_cm-1": 710, "symmetry": "B1", "area_percent_of_strongest": 30, "kinetic_energy_and_motion": "O 85%; stretches Ge–O"}, {"frequency_cm-1": 741, "symmetry": "E", "area_percent_of_strongest": 12, "kinetic_energy_and_motion": "O 87%; stretches Ge–O"}, {"frequency_cm-1": 743, "symmetry": "E", "area_percent_of_strongest": 4, "kinetic_energy_and_motion": "O 91%; stretches Ge–O"}, {"frequency_cm-1": 787, "symmetry": "E", "area_percent_of_strongest": 6, "kinetic_energy_and_motion": "O 83%, Ge 17%; stretches Ge–O"}, {"frequency_cm-1": 791, "symmetry": "B2", "area_percent_of_strongest": 4, "kinetic_energy_and_motion": "O 81%, Ge 19%; stretches Ge–O"}, {"frequency_cm-1": 796, "symmetry": "A1", "area_percent_of_strongest": 16, "kinetic_energy_and_motion": "O 85%; stretches Ge–O"}, {"frequency_cm-1": 813, "symmetry": "B2", "area_percent_of_strongest": 6, "kinetic_energy_and_motion": "O 95%; stretches Ge–O"}, {"frequency_cm-1": 857, "symmetry": "A1", "area_percent_of_strongest": 88, "kinetic_energy_and_motion": "O 81%, Ti 17%; stretches Ti–O"}, {"frequency_cm-1": 879, "symmetry": "E", "area_percent_of_strongest": 1, "kinetic_energy_and_motion": "O 94%; stretches Ge–O"}, {"frequency_cm-1": 901, "symmetry": "A1", "area_percent_of_strongest": 19, "kinetic_energy_and_motion": "O 86%; stretches Ti–O and Ge–O"}], "optical_modes_by_where_symmetry_allows_them": {"Raman": "6B1 + 10B2", "Raman and infrared": "11A1 + 20E", "neither Raman nor infrared": "8A2"}, "mean_electronic_permittivity": 3.28}, "ground_state": {"method": "r²SCAN", "program": "dft", "energy_above_hull_meV_per_atom": 9, "magnetic_order": "none"}, "notes_on_the_results": {"notes": ["Its lines under 50 cm⁻¹ aren't counted among the strongest, in the shares or in the efficiencies. They lie close to the laser's own line, and their areas go nearly as the inverse square of an unsure frequency. As calculated, and in percent of the strongest line above 50 cm⁻¹, those areas are 9 at 34 and 13 at 35 cm⁻¹.", "The line at 857 cm⁻¹ is 88% as strong as the strongest, so a small error could make them change places.", "For the three strongest lines above 50 cm⁻¹, the sites with at least 15% of the kinetic energy are: O3 (55%) and O4 (23%) in the E line at 225 cm⁻¹; O4 (48%), O1 (32%) and Ti (17%) in the A1 line at 857 cm⁻¹; O2 (54%), Ge (22%) and O4 (20%) in the A1 line at 508 cm⁻¹. An element's sites are numbered in the structure's order.", "Polar modes are given at their transverse frequencies, with only the Raman area that is scattered within about 15 cm⁻¹ of those. Their longitudinal and oblique waves scatter at other frequencies, up to 935 cm⁻¹, and are left out of the lines, the total and the shares."]}, "run_times": {"this_property": ["r²SCAN DFPT Γ-point phonons, permittivity and Born charges with their ground state (26 atoms, 24 k-points, further k-points of its own for the field's response): 95 s on 16 vCPUs (AMD EPYC).", "r²SCAN DFPT Raman tensors and χ⁽²⁾ with their ground state (26 atoms, 12 k-points, 36-point k-mesh for the density and further k-points of its own for the field's response): 85 s on 16 vCPUs (AMD EPYC).", "Together these used 48 vCPU-minutes."]}}